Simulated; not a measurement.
{"formula": "VW2MnB4", "space_group": "Pmm2", "property": "surface energy and work function", "of": {"face": "(1 0 0)", "terminations": ["WMnB2, with VWB2 at 1.51 Å beneath it as cut", "VWB2, with WMnB2 at 1.51 Å beneath it as cut"]}, "method": {"name": "r²SCAN on a slab", "program": "dft", "known_error": "In our r²SCAN tests on four faces of Fe and Ni, work functions were 0.25 to 1.0 eV too low, and Fe's mean surface energy matched measurement; other magnets' are untested."}, "notes": ["The slab was started in the crystal's magnetic order, and no other was tried at the face.", "The surface stress is rough: in our test on one face of a metal, it went from 0.8 to 1.9 N/m with the mesh and the thickness.", "The moments are sizes, for each element's outermost atoms, however deep those lie. Each is within a sphere whose radius is about 0.4 of its atom's shortest bond, so a change in that bond at the face changes the value by that alone.", "The slab's two sides differ, so its energy and stress are their means, and any pair of numbers is in the order of the terminations.", "The slab is bare and stoichiometric. A learned potential (PET-OMat) chose its cut and starting positions, from which r²SCAN relaxed it, with its middle held. A reconstruction may have been missed, and no other thickness was tried.", "The values leave out spin–orbit coupling.", "The remaining notes are on the crystal's structure and ground state.", "r²SCAN can give a metal moments that are too large, or that the real one lacks, and can choose the wrong order."], "values": {"mean_surface_energy_J_per_m2": 3.59, "work_function_eV": [4.36, 4.4], "mean_tensile_surface_stress_averaged_over_directions_N_per_m": 2.8, "outer_atoms_move_out_from_slab_middle_A": [{"W": -0.08, "Mn": -0.02, "B": {"least": -0.11, "greatest": 0.01}}, {"V": -0.09, "W": -0.11, "B": {"least": -0.13, "greatest": 0.0}}], "moment_within_spheres_of_topmost_atoms_μB": [{"Mn": 3.33}, {"Mn": 2.32}], "their_moment_within_spheres_in_the_crystal_μB": [{"Mn": 2.57}, {"Mn": 2.57}]}, "structure": {"cell": {"a": 3.025, "b": 3.112, "c": 8.174}, "sites": [["V", "1a", 0, 0, 0], ["W", "1b", 0, 0.5, 0.4871], ["W", "1d", 0.5, 0.5, 0.7913], ["Mn", "1c", 0.5, 0, 0.2735], ["B", "1a", 0, 0, 0.7023], ["B", "1b", 0, 0.5, 0.2031], ["B", "1c", 0.5, 0, 0.5721], ["B", "1d", 0.5, 0.5, 0.0794]], "relaxed_in": "r²SCAN", "starting_structure": "a calculated one, made by putting other elements into a structure from the Materials Project or the Crystallography Open Database and relaxing it with the learned potential PET-OMat", "slab": {"atoms": 32, "thickness_A": 12.1, "surface_cell": {"a": 3.11, "b": 8.17, "gamma": 90.0}}}, "ground_state": {"method": "r²SCAN", "program": "dft", "energy_above_hull_meV_per_atom": 18, "magnetic_order": "ferromagnetic"}, "notes_on_the_results": {"notes": ["The cut breaks 15.7 W–B (2.28 to 2.29 Å), 11.8 W–W (2.91 to 3.02 Å), 7.9 B–B (1.82 to 1.85 Å), 7.9 Mn–B (2.24 Å), 7.9 V–B (2.26 Å), 7.9 V–W (2.76 Å), 7.9 W–Mn (2.79 Å), 3.9 Mn–Mn (3.02 Å), 3.9 V–Mn (2.70 Å) and 3.9 V–V (3.02 Å) bonds per nm², for the two new faces together."]}, "run_times": {"this_property": ["The learned potential PET-OMat, first guess at the structure, which DFT may not use (8 atoms): 9 s on 4 vCPUs (Intel Xeon).", "The learned potential PET-OMat, screening and relaxations of candidate slabs, 3 runs (at most 96 atoms): from 17 s (1 face) to 2.9 min (12 faces) on 16 vCPUs, summing to 3.8 min.", "r²SCAN relaxation in a fixed cell, 3 runs (spin-polarised, cell with vacuum): from 33 s (16 atoms, 144 k-points, 5 steps) to 3.4 min (32 atoms, 60 k-points, 5 steps) on 16 vCPUs (Intel Xeon), summing to 6.3 min.", "r²SCAN single point, 6 runs (spin-polarised): from 27 s (8 atoms, 2,646 k-points) to 2.3 min (32 atoms, 126 k-points, cell with vacuum) on 16 vCPUs (Intel Xeon), summing to 6.9 min.", "Together these used 4.6 vCPU-hours.", "These runs were for 3 cuts of its faces together."]}}